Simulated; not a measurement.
{"formula": "Mn2TaS6", "space_group": "C2/m", "property": "surface energy and work function", "of": {"face": "(2 0 -3)", "termination": "S (out of TaS2), with S (out of MnS2) at 0.70 Å, MnS (out of MnS2) at 1.54 Å, TaS (out of TaS2) at 2.34 Å and S at 2.82 Å beneath it as cut"}, "method": {"name": "r²SCAN+rVV10 on a slab", "program": "dft", "known_error": "In our r²SCAN tests on four faces of Fe and Ni, work functions were 0.25 to 1.0 eV too low, and Fe's mean surface energy matched measurement; other magnets' are untested."}, "notes": ["The slab was started in the crystal's magnetic order, and no other was tried at the face.", "The surface stress is rough: in our test on one face of a metal, it went from 0.8 to 1.9 N/m with the mesh and the thickness.", "Layers, chains or molecules can stay where the learned potential left them, with forces under the limit, so the outer atoms' moves are unsure.", "The moments are sizes, for each element's outermost atoms, however deep those lie. Each is within a sphere whose radius is about 0.4 of its atom's shortest bond, so a change in that bond at the face changes the value by that alone.", "The cut isn't flat, but goes round some atoms.", "The cut breaks 2.6 Mn–S (2.26 Å) bonds per nm², for the two new faces together.", "The slab is bare and stoichiometric. A learned potential (PET-OMat) chose its cut and starting positions, from which r²SCAN+rVV10 relaxed it. A reconstruction may have been missed, and no other thickness was tried.", "The values leave out spin–orbit coupling.", "The remaining notes are on the crystal's structure and ground state.", "Without a U, r²SCAN+rVV10 can turn an insulating sulfide or selenide with moments into a metal, as r²SCAN did GaV₄S₈ in our tests, though most such metals had no gap in HSE06 either.", "r²SCAN+rVV10 can give a metal moments that are too large, or that the real one lacks, and can choose the wrong order."], "caution": "The crystal's structure or ground state is in some doubt; see the notes after the results.", "structure": {"cell": {"a": 15.067, "b": 3.407, "c": 14.246, "beta": 106.65}, "sites": [["Mn", "4i", 0.3282, 0, 0.0813], ["Mn", "4i", 0.3337, 0, 0.5829], ["Ta", "4i", 0.0128, 0, 0.75], ["S", "4i", 0.1644, 0, 0.3032], ["S", "4i", 0.1713, 0, 0.0346], ["S", "4i", 0.173, 0, 0.5325], ["S", "4i", 0.1731, 0, 0.7935], ["S", "4i", 0.4951, 0, 0.1283], ["S", "4i", 0.4971, 0, 0.6212]], "relaxed_in": "r²SCAN+rVV10", "starting_structure": "a calculated one from the Alexandria database", "slab": {"atoms": 72, "thickness_A": 17.9, "surface_cell": {"a": 3.41, "b": 23.07, "gamma": 85.8}}}, "values": {"surface_energy_J_per_m2": 0.31, "work_function_eV": 5.9, "tensile_surface_stress_averaged_over_directions_N_per_m": 0.3, "outer_atoms_move_out_from_slab_middle_A": {"S": -0.64}, "moment_within_spheres_of_topmost_atoms_μB": {"Mn": 3.45}, "their_moment_within_spheres_in_the_crystal_μB": {"Mn": 3.24}}, "ground_state": {"method": "r²SCAN+rVV10", "program": "dft", "energy_above_hull_meV_per_atom": 30, "magnetic_order": "antiferromagnetic"}, "notes_on_the_results": {"notes": ["Another cut of this face gives 0.32 J/m², as the mean of its two sides.", "The remaining notes are on the crystal's structure and ground state.", "The crystal's relaxation began in space group C2/m with 9 atoms in the primitive cell, and didn't keep that symmetry.", "Against the structure on which the magnetic orders were first compared, the lowest one's relaxation strains the crystal by up to 1.8% and shifts atoms by up to 0.19 Å."]}, "run_times": {"this_property": ["The learned potential PET-OMat, first guess at the structure, which DFT may not use (36 atoms): 16 s on 4 vCPUs (AMD EPYC).", "The learned potential PET-OMat, screening and relaxations of candidate slabs, 3 runs: from 2.1 min (at most 96 atoms, 1 face) to 10 min (at most 159 atoms, 6 faces) on 16 vCPUs (AMD EPYC), summing to 17 min.", "r²SCAN+rVV10 relaxation in a fixed cell, 3 runs (72 atoms, 22 k-points, spin-polarised, cell with vacuum): from 2.8 min (6 steps) to 9.7 min (9 steps) on 16 vCPUs (AMD EPYC), summing to 20 min.", "r²SCAN+rVV10 single point, 5 runs (spin-polarised): from 2.8 min (36 atoms, 384 k-points) to 7.6 min (72 atoms, 48 k-points, cell with vacuum) on 16 vCPUs (AMD EPYC), summing to 23 min.", "Together these used 16 vCPU-hours.", "These runs were for 3 cuts of its faces together."]}}